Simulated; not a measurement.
{"formula": "MgCuZn11", "space_group": "C2/m", "property": "relaxed structure and formation energy", "method": {"name": "r²SCAN", "program": "dft", "known_error": "On alloys and other crystals with few anions or none in our tests, it missed measured formation enthalpies by 0.05 eV per atom and volumes by 1.5% on average. Its competing phases and elements may have used any of our builds. Put on one zero, their energies agreed within 0.13 meV per atom in nine of ten, but about one magnetic run in fifty ended in another state."}, "notes": ["A learned potential took the relaxation's first steps, and DFT finished it. No distortion of lower symmetry was looked for, except any that an order of spins or orbitals brings, so the crystal may be unstable against one.", "The hull is built from a list of measured and predicted phases of these elements, in the same method. Most of those were relaxed by a learned potential and then loosely by DFT, which in a few left the potential's cell as it was.", "In our tests the cohesive energies of 22 transition metals missed by 0.4 eV per atom on average, and a compound carries its elements' errors in proportion.", "The states at the Fermi level are averaged over about 0.1 eV.", "A label such as Zn1 counts that element's sites, in the structure's order.", "The formation energy is relative to hcp Mg, fcc Cu and hcp Zn.", "Our list of phases has no other structure of this formula, so none was compared."], "structure": {"cell": {"a": 5.061, "b": 12.372, "c": 6.585, "beta": 112.27}, "sites": [["Mg", "2a", 0, 0, 0], ["Cu", "2c", 0, 0, 0.5], ["Zn", "2d", 0, 0.5, 0.5], ["Zn", "4e", 0.25, 0.25, 0], ["Zn", "8j", 0.1138, 0.3923, 0.2183], ["Zn", "8j", 0.167, 0.1731, 0.3545]], "relaxed_in": "r²SCAN", "before_relaxation": {"source": "a calculated one from the Alexandria database", "space_group": "C2/m", "cell": {"a": 5.141, "b": 12.816, "c": 6.576, "beta": 111.41}, "sites": [["Mg", "2a", 0, 0, 0], ["Cu", "2c", 0, 0, 0.5], ["Zn", "2d", 0, 0.5, 0.5], ["Zn", "4e", 0.25, 0.25, 0], ["Zn", "8j", 0.115, 0.3933, 0.2152], ["Zn", "8j", 0.1648, 0.1721, 0.3563]]}}, "values": {"formation_energy_eV_per_atom": -0.033, "energy_above_hull_meV_per_atom": 37, "cohesive_energy_eV_per_atom": 1.71, "band_gap_eV": 0.0, "states_at_fermi_level_per_eV_per_atom": 0.33, "unenhanced_sommerfeld_coefficient_mJ_per_K2_per_mol_of_atoms": 0.78, "density_g_per_cm3": 7.02, "volume_Å3_per_atom": 14.68, "magnetic_order": "none", "dimensions_of_bonding": 3, "is_polar": false, "nearest_neighbours_Å": {"Cu–Zn": 2.51, "Zn–Zn": 2.52, "Mg–Zn": 3.04}, "neighbours": {"Mg": "18 Zn at 3.04 to 3.34 Å and 2 Cu at 3.29 Å", "Cu": "10 Zn (4 at 2.51, 2 at 2.53 and 4 at 2.61 Å) and 2 Mg at 3.29 Å [icosahedron]", "Zn1": "8 Zn (4 at 2.52 and 4 at 2.67 Å), 2 Cu at 2.53 Å and 2 Mg at 3.31 Å [icosahedron]", "Zn2": "10 Zn at 2.53 to 2.70 Å and 2 Mg at 3.34 Å [icosahedron]", "Zn3": "1 Cu at 2.51 Å, 9 Zn at 2.52 to 2.85 Å and 2 Mg at 3.13 and 3.18 Å [distorted icosahedron]", "Zn4": "12 Zn at 2.60 to 3.18 Å, 1 Cu at 2.61 Å and 1 Mg at 3.04 Å"}, "lowest_mixture_of_other_formulas": [{"formula": "Mg2Zn11", "space_group": "Pm-3", "share_of_atoms": 0.5, "formation_energy_eV_per_atom": -0.084, "structure_is_from": "the Materials Project"}, {"formula": "CuZn7", "space_group": "P-6m2", "share_of_atoms": 0.429, "formation_energy_eV_per_atom": -0.048, "structure_is_from": "Alexandria"}, {"formula": "Cu17Zn35", "space_group": "P1", "share_of_atoms": 0.071, "formation_energy_eV_per_atom": -0.115, "structure_is_from": "the Materials Project"}], "energy_above_that_mixture_meV_per_atom": 37}, "notes_on_the_results": {"notes": ["No lower state came from starting with parallel spins."]}, "run_times": {"relaxation_and_ground_state": ["The learned potential PET-MAD, first guess at the structure, which DFT may not use (13 atoms): 13 s on 4 vCPUs (AMD EPYC).", "r²SCAN single point, 2 runs (13 atoms): 15 s (48 k-points, spin-polarised) and 22 s (192 k-points, light settings) on 4 vCPUs (AMD EPYC).", "r²SCAN single point, 3 runs (13 atoms): from 13 s (192 k-points, spin-polarised, light settings) to 16 s (480 k-points) on 16 vCPUs (AMD EPYC), summing to 44 s.", "r²SCAN relaxation, 2 runs (13 atoms, 5 steps): 20 s (240 k-points) and 26 s (480 k-points) on 16 vCPUs (AMD EPYC).", "r²SCAN single point with band energies (13 atoms, 240 k-points, bands at 338 k-points): 18 s on 16 vCPUs (AMD EPYC).", "Together these used 32 vCPU-minutes."]}}